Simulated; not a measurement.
{"series": "Thermal ALD from [CuCl]3 and Al(CH3)3", "what_changes": "the film or its face", "about": "These values are gathered from the members' own records, and the series may have further members that aren't given here. A pair of members is compared in the methods that have both. The methods disagree on it if two put it in opposite orders, each by more than any stated margin, and it's otherwise too close to tell if one is within that margin. Signs are counted likewise. A percentage is null where the mean size is within the margin. Agreement between methods doesn't show that they're right.", "quantities": [{"quantity": "the lowest temperature at which the film grows, limited or not, in K", "methods_and_checks": ["Our own mean-field simulations of thermal ALD on one face of the film, every 25 °C from 50 to 650 °C, with rate constants from plane-wave DFT: rev-vdW-DF2's structures and vibrations, and each functional's single points. Doses are 10 Pa of the precursor for 2 s and 100 Pa of each co-reactant for 10 s. optB88-vdW is close kin to rev-vdW-DF2, and RPBE has no dispersion, which can give a molecule a false barrier to landing. The model has only the film's own surface and buries free carbon only where a quantity says so, so it can miss the decomposition that ends a real window. It assumes that by-products never return, so that an uphill cycle can run, that a dose of Si or B limits itself, and that just one layer of a compound film can react in a cycle, and mixes freely. It also assumes that H and a co-reactant's own species don't crowd the precursor's, though in DFT's layers they do. Many windows rest on that, so a note gives rev-vdW-DF2's value with shared crowding where it differs. Each cycle has its own list of steps, whose choice can change a carbon-bearing precursor's growth hundreds of times, and decide whether there is any. A full layer can jam, since a step's products need their whole size in it, which can give a false lack of growth. Growth counts as the film's where it's near its composition, the precursor doesn't go on depositing with its residues, and no one foreign solid stays favoured, with over one atom a nm² of its foreign elements on the face, through all the doses (in unlimited growth, the precursor's) of the last cycle, or of most of the last ones where they swing. One usually is after some dose, so a real film may be impure. Growth doesn't count as self-limited where a longer dose of the precursor, or of a co-reactant with Al or Zn, was found to raise the deposit steeply, to several layers. All four functionals put every checked deposition from a halide, a carbonyl or RuO4 too far uphill, by about half of its enthalpy's mean size, so a lack of growth, or etching, may be false even where they agree. This model missed our pass mark against published processes (70% of each outcome right, and temperatures within 50 K, better than guessing their median and 75% in order). So did an earlier version, whose cases guided its changes. It ran at its own doses, on flat faces, and is fitted to no case, but wasn't built blind to any. Growth counted, self-limited or not, at any temperature that the paper tried, unless one foreign solid stayed favoured. The figures are rev-vdW-DF2's. Its new cases are too few for a pass. Of 6 processes that grew the metal, it grew it in 3, but all of those are just old cases with one more dose. In 6 that grew an oxide or a nitride, it grew no metal, but nothing else either. For 7 precursors, its temperatures of decomposition were a mean 219 K from the published ones (42% of the absolute temperature; +162 K with its sign), or 120 K (23%; +40 K) if their carbon can become graphite, against 85 K for guessing their median. Many of the published ones are only upper bounds, and one is disputed. On the old cases, which are no test of the changes, it grew the metal in 19 of the 24 that did (RPBE in 4, and rev-vdW-DF2 in 2 if every adsorbate crowds every other), and wrongly in 3 of the 11 that didn't. It was off by 78 K (16%; +58 K) in 18 lowest reported temperatures of growth, against 47 K for guessing, and by 267 K (50%; +255 K) in 8 of decomposition, or 126 K (24%; +37 K) with graphite, against 86 K. Temperatures outside 50 to 650 °C count as those ends, and without graphite 9 of the 15 precursors didn't decompose below 650 °C. Most of the processes that grew the metal burn the ligands of Ru, Rh or Ir, and none confirms the model's growth from a chloride, or of a silicide or an aluminide. The model also missed our pass mark on published processes for Co, Cu, Ni, Pt, W and four nitrides, with no silicide or aluminide among them. They were listed beforehand, but the model was then changed after runs on closely related cycles, and a few weren't calculated. In rev-vdW-DF2 it grew the metal in 13 of 15 that did (7 if every adsorbate crowds every other, and 4 in RPBE), though two of those were only a Cu precursor's own decomposition. The count stayed at 13 until more of nitrogen's steps were added, which made it 14, but that came after these results had been seen, so the gain is no test. It grew the metal in just 2 of 12 more that had been set aside as poorer tests. It grew a conducting nitride in 2 of 10 that did, and only from 450 °C. Of 28 that gave an oxide, another nitride or nothing, it wrongly grew the conductor in 11 (4 with that crowding), and nothing in 14. With O₂ or O₃ as the only co-reactant, all 12 processes of Co, Cu, Ni and W really gave oxides, but it gave the metal in 7. It was off by a mean 122 K (23% of the absolute temperature; +89 K with its sign) in 11 lowest reported temperatures of growth, most of all on the nitrides, against 79 K for guessing their median. In 11 temperatures of decomposition, many only bounds and none on Cu or Ni, it was off by 264 K (51%; +264 K), or 135 K (26%; +84 K) with graphite, against 66 K. Those figures count as 650 °C the 2 that didn't grow below that, and the 7 that didn't decompose (1 with graphite)."], "members": [{"member": "Cu(111)", "note": "Perhaps lower in r²SCAN+rVV10 and optB88-vdW. At 175 °C rev-vdW-DF2 favours solid C after Al(CH3)3, by 0.83 eV an atom. The model keeps such atoms on top, for another dose to remove, so a real film may be less pure, or that solid. For this halide the functionals may err downhill. rev-vdW-DF2's enthalpy of 1/4 [CuCl]4(g) → Cu(s) + 1/2 Cl2(g) at 25 °C is 0.72 eV, 28% under ωB97M-V's 1.00 (which uses the metal's measured sublimation), and optB88-vdW's is near it. So their growth, above all by the precursor alone, may be false or begin too cold. In rev-vdW-DF2 CuCl's dose is over 10,000 times its vapour pressure at 50 °C, so it would probably just condense there. The model doesn't let it, so any growth there may be false. At 350 to 400 °C in rev-vdW-DF2; 300 to 325 °C in r²SCAN+rVV10; 350 to 400 °C in optB88-vdW growth counts as unlimited only because it's over 30 atoms a nm². It may be saturated, since one layer of Al can reduce about 70 of a monohalide.", "rev-vdW-DF2": 348.0, "r²SCAN+rVV10": 323.0, "optB88-vdW": 323.0, "RPBE": 548.0}, {"member": "η₂-CuAl(001)", "note": "None up to 923 K in rev-vdW-DF2, optB88-vdW and RPBE. The cycles already deposit from 648 K in rev-vdW-DF2 (solid C), 673 K in optB88-vdW (solid C) and 648 K in RPBE (solid C), and only the favouring of that solid keeps this from counting. How much of it would form wasn't calculated. For this halide the functionals may err downhill. rev-vdW-DF2's enthalpy of 1/4 [CuCl]4(g) → Cu(s) + 1/2 Cl2(g) at 25 °C is 0.72 eV, 28% under ωB97M-V's 1.00 (which uses the metal's measured sublimation), and optB88-vdW's is near it. So their growth, above all by the precursor alone, may be false or begin too cold. Any metal from the precursor by itself grows at this compound face's rates, though it would soon cover the face, so such growth may be false. In rev-vdW-DF2 CuCl's dose is over 10,000 times its vapour pressure at 50 °C, so it would probably just condense there. The model doesn't let it, so any growth there may be false. In rev-vdW-DF2 at 300 to 400 °C a dose converts or removes nearly all of the main solid in the one layer within reach, so with a deeper reach it might go on. Near or below the simulated amounts of CH3*, C* and Cl*, DFT's layers rebuild the face or react, so their saturation is unsure, and a real face may go on reacting.", "r²SCAN+rVV10": 623.0}, {"member": "θ-CuAl₂(001)", "note": "None up to 923 K in rev-vdW-DF2, optB88-vdW and RPBE. The cycles already deposit from 723 K in rev-vdW-DF2 (solid C) and 723 K in optB88-vdW (solid C), and only the favouring of that solid keeps this from counting. How much of it would form wasn't calculated. For this halide the functionals may err downhill. rev-vdW-DF2's enthalpy of 1/4 [CuCl]4(g) → Cu(s) + 1/2 Cl2(g) at 25 °C is 0.72 eV, 28% under ωB97M-V's 1.00 (which uses the metal's measured sublimation), and optB88-vdW's is near it. So their growth, above all by the precursor alone, may be false or begin too cold. Any metal from the precursor by itself grows at this compound face's rates, though it would soon cover the face, so such growth may be false. In rev-vdW-DF2 CuCl's dose is over 10,000 times its vapour pressure at 50 °C, so it would probably just condense there. The model doesn't let it, so any growth there may be false. In rev-vdW-DF2 at 300 to 400 °C a dose converts or removes nearly all of the main solid in the one layer within reach, so with a deeper reach it might go on. Near or below the simulated amounts of Cu*, CH3*, CH* and Cl*, DFT's layers rebuild the face or react, so their saturation is unsure, and a real face may go on reacting.", "r²SCAN+rVV10": 673.0}, {"member": "θ-CuAl₂(101)", "note": "With shared crowding, none. For this halide the functionals may err downhill. rev-vdW-DF2's enthalpy of 1/4 [CuCl]4(g) → Cu(s) + 1/2 Cl2(g) at 25 °C is 0.72 eV, 28% under ωB97M-V's 1.00 (which uses the metal's measured sublimation), and optB88-vdW's is near it. So their growth, above all by the precursor alone, may be false or begin too cold. Any metal from the precursor by itself grows at this compound face's rates, though it would soon cover the face, so such growth may be false. In rev-vdW-DF2 CuCl's dose is over 10,000 times its vapour pressure at 50 °C, so it would probably just condense there. The model doesn't let it, so any growth there may be false. At 225 °C in r²SCAN+rVV10 the cycles don't settle, but swing, and their mean is given. Such swings need the model's uniform layer, and may not be real. Near or below the simulated amounts of Cu*, C* and Cl*, DFT's layers rebuild the face or react, so their saturation is unsure, and a real face may go on reacting.", "rev-vdW-DF2": 573.0, "r²SCAN+rVV10": 523.0, "optB88-vdW": 623.0, "RPBE": 698.0}], "agreement": {"margin": 25.0, "all methods but RPBE": {"on_each_member's_sign": {"agree": 2, "disagree": 0}, "on_each_pair's_order": {"agree": 1, "disagree": 0}}, "all methods": {"on_each_member's_sign": {"agree": 2, "disagree": 0}, "on_each_pair's_order": {"agree": 1, "disagree": 0}}, "rev-vdW-DF2 against r²SCAN+rVV10": {"on_each_member's_sign": {"agree": 2, "disagree": 0}, "on_each_pair's_order": {"agree": 1, "disagree": 0}, "mean_difference": 37.5, "mean_absolute_difference_as_percent_of_the_mean_size": 8.9, "mean_absolute_difference_in_changes_between_members_as_percent_of_their_mean_size": 12.5}, "optB88-vdW against r²SCAN+rVV10": {"on_each_member's_sign": {"agree": 2, "disagree": 0}, "on_each_pair's_order": {"agree": 1, "disagree": 0}, "mean_difference": 50.0, "mean_absolute_difference_as_percent_of_the_mean_size": 11.8, "mean_absolute_difference_in_changes_between_members_as_percent_of_their_mean_size": 50.0}, "RPBE against r²SCAN+rVV10": {"on_each_member's_sign": {"agree": 2, "disagree": 0}, "on_each_pair's_order": {"agree": 1, "disagree": 0}, "mean_absolute_difference_as_percent_of_the_mean_size": 47.3, "mean_absolute_difference_in_changes_between_members_as_percent_of_their_mean_size": 25.0}}}, {"quantity": "the lowest temperature at which the precursor by itself goes on depositing its metal, or a carbide, nitride, oxide or phosphide of it, in K", "methods_and_checks": ["Our own mean-field simulations of thermal ALD on one face of the film, every 25 °C from 50 to 650 °C, with rate constants from plane-wave DFT: rev-vdW-DF2's structures and vibrations, and each functional's single points. Doses are 10 Pa of the precursor for 2 s and 100 Pa of each co-reactant for 10 s. optB88-vdW is close kin to rev-vdW-DF2, and RPBE has no dispersion, which can give a molecule a false barrier to landing. The model has only the film's own surface and buries free carbon only where a quantity says so, so it can miss the decomposition that ends a real window. It assumes that by-products never return, so that an uphill cycle can run, that a dose of Si or B limits itself, and that just one layer of a compound film can react in a cycle, and mixes freely. It also assumes that H and a co-reactant's own species don't crowd the precursor's, though in DFT's layers they do. Many windows rest on that, so a note gives rev-vdW-DF2's value with shared crowding where it differs. Each cycle has its own list of steps, whose choice can change a carbon-bearing precursor's growth hundreds of times, and decide whether there is any. A full layer can jam, since a step's products need their whole size in it, which can give a false lack of growth. Growth counts as the film's where it's near its composition, the precursor doesn't go on depositing with its residues, and no one foreign solid stays favoured, with over one atom a nm² of its foreign elements on the face, through all the doses (in unlimited growth, the precursor's) of the last cycle, or of most of the last ones where they swing. One usually is after some dose, so a real film may be impure. Growth doesn't count as self-limited where a longer dose of the precursor, or of a co-reactant with Al or Zn, was found to raise the deposit steeply, to several layers. All four functionals put every checked deposition from a halide, a carbonyl or RuO4 too far uphill, by about half of its enthalpy's mean size, so a lack of growth, or etching, may be false even where they agree. This model missed our pass mark against published processes (70% of each outcome right, and temperatures within 50 K, better than guessing their median and 75% in order). So did an earlier version, whose cases guided its changes. It ran at its own doses, on flat faces, and is fitted to no case, but wasn't built blind to any. Growth counted, self-limited or not, at any temperature that the paper tried, unless one foreign solid stayed favoured. The figures are rev-vdW-DF2's. Its new cases are too few for a pass. Of 6 processes that grew the metal, it grew it in 3, but all of those are just old cases with one more dose. In 6 that grew an oxide or a nitride, it grew no metal, but nothing else either. For 7 precursors, its temperatures of decomposition were a mean 219 K from the published ones (42% of the absolute temperature; +162 K with its sign), or 120 K (23%; +40 K) if their carbon can become graphite, against 85 K for guessing their median. Many of the published ones are only upper bounds, and one is disputed. On the old cases, which are no test of the changes, it grew the metal in 19 of the 24 that did (RPBE in 4, and rev-vdW-DF2 in 2 if every adsorbate crowds every other), and wrongly in 3 of the 11 that didn't. It was off by 78 K (16%; +58 K) in 18 lowest reported temperatures of growth, against 47 K for guessing, and by 267 K (50%; +255 K) in 8 of decomposition, or 126 K (24%; +37 K) with graphite, against 86 K. Temperatures outside 50 to 650 °C count as those ends, and without graphite 9 of the 15 precursors didn't decompose below 650 °C. Most of the processes that grew the metal burn the ligands of Ru, Rh or Ir, and none confirms the model's growth from a chloride, or of a silicide or an aluminide. The model also missed our pass mark on published processes for Co, Cu, Ni, Pt, W and four nitrides, with no silicide or aluminide among them. They were listed beforehand, but the model was then changed after runs on closely related cycles, and a few weren't calculated. In rev-vdW-DF2 it grew the metal in 13 of 15 that did (7 if every adsorbate crowds every other, and 4 in RPBE), though two of those were only a Cu precursor's own decomposition. The count stayed at 13 until more of nitrogen's steps were added, which made it 14, but that came after these results had been seen, so the gain is no test. It grew the metal in just 2 of 12 more that had been set aside as poorer tests. It grew a conducting nitride in 2 of 10 that did, and only from 450 °C. Of 28 that gave an oxide, another nitride or nothing, it wrongly grew the conductor in 11 (4 with that crowding), and nothing in 14. With O₂ or O₃ as the only co-reactant, all 12 processes of Co, Cu, Ni and W really gave oxides, but it gave the metal in 7. It was off by a mean 122 K (23% of the absolute temperature; +89 K with its sign) in 11 lowest reported temperatures of growth, most of all on the nitrides, against 79 K for guessing their median. In 11 temperatures of decomposition, many only bounds and none on Cu or Ni, it was off by 264 K (51%; +264 K), or 135 K (26%; +84 K) with graphite, against 66 K. Those figures count as 650 °C the 2 that didn't grow below that, and the 7 that didn't decompose (1 with graphite)."], "members": [{"member": "Cu(111)", "note": "None up to 923 K in RPBE. For this halide the functionals may err downhill. rev-vdW-DF2's enthalpy of 1/4 [CuCl]4(g) → Cu(s) + 1/2 Cl2(g) at 25 °C is 0.72 eV, 28% under ωB97M-V's 1.00 (which uses the metal's measured sublimation), and optB88-vdW's is near it. So their growth, above all by the precursor alone, may be false or begin too cold. In rev-vdW-DF2 CuCl's dose is over 10,000 times its vapour pressure at 50 °C, so it would probably just condense there. The model doesn't let it, so any growth there may be false.", "rev-vdW-DF2": 773.0, "r²SCAN+rVV10": 798.0, "optB88-vdW": 798.0}, {"member": "η₂-CuAl(001)", "note": "None up to 923 K in RPBE. For this halide the functionals may err downhill. rev-vdW-DF2's enthalpy of 1/4 [CuCl]4(g) → Cu(s) + 1/2 Cl2(g) at 25 °C is 0.72 eV, 28% under ωB97M-V's 1.00 (which uses the metal's measured sublimation), and optB88-vdW's is near it. So their growth, above all by the precursor alone, may be false or begin too cold. Any metal from the precursor by itself grows at this compound face's rates, though it would soon cover the face, so such growth may be false. In rev-vdW-DF2 CuCl's dose is over 10,000 times its vapour pressure at 50 °C, so it would probably just condense there. The model doesn't let it, so any growth there may be false. Near or below the simulated amounts of Cl*, DFT's layers rebuild the face or react, so their saturation is unsure, and a real face may go on reacting.", "rev-vdW-DF2": 748.0, "r²SCAN+rVV10": 798.0, "optB88-vdW": 798.0}, {"member": "θ-CuAl₂(001)", "note": "None up to 923 K in RPBE. For this halide the functionals may err downhill. rev-vdW-DF2's enthalpy of 1/4 [CuCl]4(g) → Cu(s) + 1/2 Cl2(g) at 25 °C is 0.72 eV, 28% under ωB97M-V's 1.00 (which uses the metal's measured sublimation), and optB88-vdW's is near it. So their growth, above all by the precursor alone, may be false or begin too cold. Any metal from the precursor by itself grows at this compound face's rates, though it would soon cover the face, so such growth may be false. In rev-vdW-DF2 CuCl's dose is over 10,000 times its vapour pressure at 50 °C, so it would probably just condense there. The model doesn't let it, so any growth there may be false. Near or below the simulated amounts of Cu* and Cl*, DFT's layers rebuild the face or react, so their saturation is unsure, and a real face may go on reacting.", "rev-vdW-DF2": 748.0, "r²SCAN+rVV10": 798.0, "optB88-vdW": 798.0}, {"member": "θ-CuAl₂(101)", "note": "None up to 923 K in RPBE. For this halide the functionals may err downhill. rev-vdW-DF2's enthalpy of 1/4 [CuCl]4(g) → Cu(s) + 1/2 Cl2(g) at 25 °C is 0.72 eV, 28% under ωB97M-V's 1.00 (which uses the metal's measured sublimation), and optB88-vdW's is near it. So their growth, above all by the precursor alone, may be false or begin too cold. Any metal from the precursor by itself grows at this compound face's rates, though it would soon cover the face, so such growth may be false. In rev-vdW-DF2 CuCl's dose is over 10,000 times its vapour pressure at 50 °C, so it would probably just condense there. The model doesn't let it, so any growth there may be false. Near or below the simulated amounts of Cu* and Cl*, DFT's layers rebuild the face or react, so their saturation is unsure, and a real face may go on reacting.", "rev-vdW-DF2": 748.0, "r²SCAN+rVV10": 798.0, "optB88-vdW": 798.0}], "agreement": {"margin": 25.0, "all methods": {"on_each_member's_sign": {"agree": 4, "disagree": 0}, "on_each_pair's_order": {"agree": 0, "disagree": 0, "too_close_to_tell": 6}}, "r²SCAN+rVV10 against rev-vdW-DF2": {"on_each_member's_sign": {"agree": 4, "disagree": 0}, "on_each_pair's_order": {"agree": 0, "disagree": 0, "too_close_to_tell": 6}, "mean_difference": 43.8, "mean_absolute_difference_as_percent_of_the_mean_size": 5.8, "mean_absolute_difference_in_changes_between_members_as_percent_of_their_mean_size": null}, "optB88-vdW against rev-vdW-DF2": {"on_each_member's_sign": {"agree": 4, "disagree": 0}, "on_each_pair's_order": {"agree": 0, "disagree": 0, "too_close_to_tell": 6}, "mean_difference": 43.8, "mean_absolute_difference_as_percent_of_the_mean_size": 5.8, "mean_absolute_difference_in_changes_between_members_as_percent_of_their_mean_size": null}}}, {"quantity": "the width of the film's window of self-limited growth up to 400 °C, in K (25 for each temperature in it)", "methods_and_checks": ["Our own mean-field simulations of thermal ALD on one face of the film, every 25 °C from 50 to 650 °C, with rate constants from plane-wave DFT: rev-vdW-DF2's structures and vibrations, and each functional's single points. Doses are 10 Pa of the precursor for 2 s and 100 Pa of each co-reactant for 10 s. optB88-vdW is close kin to rev-vdW-DF2, and RPBE has no dispersion, which can give a molecule a false barrier to landing. The model has only the film's own surface and buries free carbon only where a quantity says so, so it can miss the decomposition that ends a real window. It assumes that by-products never return, so that an uphill cycle can run, that a dose of Si or B limits itself, and that just one layer of a compound film can react in a cycle, and mixes freely. It also assumes that H and a co-reactant's own species don't crowd the precursor's, though in DFT's layers they do. Many windows rest on that, so a note gives rev-vdW-DF2's value with shared crowding where it differs. Each cycle has its own list of steps, whose choice can change a carbon-bearing precursor's growth hundreds of times, and decide whether there is any. A full layer can jam, since a step's products need their whole size in it, which can give a false lack of growth. Growth counts as the film's where it's near its composition, the precursor doesn't go on depositing with its residues, and no one foreign solid stays favoured, with over one atom a nm² of its foreign elements on the face, through all the doses (in unlimited growth, the precursor's) of the last cycle, or of most of the last ones where they swing. One usually is after some dose, so a real film may be impure. Growth doesn't count as self-limited where a longer dose of the precursor, or of a co-reactant with Al or Zn, was found to raise the deposit steeply, to several layers. All four functionals put every checked deposition from a halide, a carbonyl or RuO4 too far uphill, by about half of its enthalpy's mean size, so a lack of growth, or etching, may be false even where they agree. This model missed our pass mark against published processes (70% of each outcome right, and temperatures within 50 K, better than guessing their median and 75% in order). So did an earlier version, whose cases guided its changes. It ran at its own doses, on flat faces, and is fitted to no case, but wasn't built blind to any. Growth counted, self-limited or not, at any temperature that the paper tried, unless one foreign solid stayed favoured. The figures are rev-vdW-DF2's. Its new cases are too few for a pass. Of 6 processes that grew the metal, it grew it in 3, but all of those are just old cases with one more dose. In 6 that grew an oxide or a nitride, it grew no metal, but nothing else either. For 7 precursors, its temperatures of decomposition were a mean 219 K from the published ones (42% of the absolute temperature; +162 K with its sign), or 120 K (23%; +40 K) if their carbon can become graphite, against 85 K for guessing their median. Many of the published ones are only upper bounds, and one is disputed. On the old cases, which are no test of the changes, it grew the metal in 19 of the 24 that did (RPBE in 4, and rev-vdW-DF2 in 2 if every adsorbate crowds every other), and wrongly in 3 of the 11 that didn't. It was off by 78 K (16%; +58 K) in 18 lowest reported temperatures of growth, against 47 K for guessing, and by 267 K (50%; +255 K) in 8 of decomposition, or 126 K (24%; +37 K) with graphite, against 86 K. Temperatures outside 50 to 650 °C count as those ends, and without graphite 9 of the 15 precursors didn't decompose below 650 °C. Most of the processes that grew the metal burn the ligands of Ru, Rh or Ir, and none confirms the model's growth from a chloride, or of a silicide or an aluminide. The model also missed our pass mark on published processes for Co, Cu, Ni, Pt, W and four nitrides, with no silicide or aluminide among them. They were listed beforehand, but the model was then changed after runs on closely related cycles, and a few weren't calculated. In rev-vdW-DF2 it grew the metal in 13 of 15 that did (7 if every adsorbate crowds every other, and 4 in RPBE), though two of those were only a Cu precursor's own decomposition. The count stayed at 13 until more of nitrogen's steps were added, which made it 14, but that came after these results had been seen, so the gain is no test. It grew the metal in just 2 of 12 more that had been set aside as poorer tests. It grew a conducting nitride in 2 of 10 that did, and only from 450 °C. Of 28 that gave an oxide, another nitride or nothing, it wrongly grew the conductor in 11 (4 with that crowding), and nothing in 14. With O₂ or O₃ as the only co-reactant, all 12 processes of Co, Cu, Ni and W really gave oxides, but it gave the metal in 7. It was off by a mean 122 K (23% of the absolute temperature; +89 K with its sign) in 11 lowest reported temperatures of growth, most of all on the nitrides, against 79 K for guessing their median. In 11 temperatures of decomposition, many only bounds and none on Cu or Ni, it was off by 264 K (51%; +264 K), or 135 K (26%; +84 K) with graphite, against 66 K. Those figures count as 650 °C the 2 that didn't grow below that, and the 7 that didn't decompose (1 with graphite)."], "members": [{"member": "Cu(111)", "note": "With shared crowding, 225 K. At 175 °C rev-vdW-DF2 favours solid C after Al(CH3)3, by 0.83 eV an atom. The model keeps such atoms on top, for another dose to remove, so a real film may be less pure, or that solid. For this halide the functionals may err downhill. rev-vdW-DF2's enthalpy of 1/4 [CuCl]4(g) → Cu(s) + 1/2 Cl2(g) at 25 °C is 0.72 eV, 28% under ωB97M-V's 1.00 (which uses the metal's measured sublimation), and optB88-vdW's is near it. So their growth, above all by the precursor alone, may be false or begin too cold. In rev-vdW-DF2 CuCl's dose is over 10,000 times its vapour pressure at 50 °C, so it would probably just condense there. The model doesn't let it, so any growth there may be false. At 350 to 400 °C in rev-vdW-DF2; 300 to 325 °C in r²SCAN+rVV10; 350 to 400 °C in optB88-vdW growth counts as unlimited only because it's over 30 atoms a nm². It may be saturated, since one layer of Al can reduce about 70 of a monohalide.", "r²SCAN+rVV10": 125.0, "optB88-vdW": 225.0}, {"member": "η₂-CuAl(001)", "note": "For this halide the functionals may err downhill. rev-vdW-DF2's enthalpy of 1/4 [CuCl]4(g) → Cu(s) + 1/2 Cl2(g) at 25 °C is 0.72 eV, 28% under ωB97M-V's 1.00 (which uses the metal's measured sublimation), and optB88-vdW's is near it. So their growth, above all by the precursor alone, may be false or begin too cold. Any metal from the precursor by itself grows at this compound face's rates, though it would soon cover the face, so such growth may be false. In rev-vdW-DF2 CuCl's dose is over 10,000 times its vapour pressure at 50 °C, so it would probably just condense there. The model doesn't let it, so any growth there may be false. In rev-vdW-DF2 at 300 to 400 °C a dose converts or removes nearly all of the main solid in the one layer within reach, so with a deeper reach it might go on. Near or below the simulated amounts of CH3*, C* and Cl*, DFT's layers rebuild the face or react, so their saturation is unsure, and a real face may go on reacting.", "rev-vdW-DF2": 0.0, "r²SCAN+rVV10": 0.0, "optB88-vdW": 0.0, "RPBE": 0.0}, {"member": "θ-CuAl₂(001)", "note": "For this halide the functionals may err downhill. rev-vdW-DF2's enthalpy of 1/4 [CuCl]4(g) → Cu(s) + 1/2 Cl2(g) at 25 °C is 0.72 eV, 28% under ωB97M-V's 1.00 (which uses the metal's measured sublimation), and optB88-vdW's is near it. So their growth, above all by the precursor alone, may be false or begin too cold. Any metal from the precursor by itself grows at this compound face's rates, though it would soon cover the face, so such growth may be false. In rev-vdW-DF2 CuCl's dose is over 10,000 times its vapour pressure at 50 °C, so it would probably just condense there. The model doesn't let it, so any growth there may be false. In rev-vdW-DF2 at 300 to 400 °C a dose converts or removes nearly all of the main solid in the one layer within reach, so with a deeper reach it might go on. Near or below the simulated amounts of Cu*, CH3*, CH* and Cl*, DFT's layers rebuild the face or react, so their saturation is unsure, and a real face may go on reacting.", "rev-vdW-DF2": 0.0, "r²SCAN+rVV10": 0.0, "optB88-vdW": 0.0, "RPBE": 0.0}, {"member": "θ-CuAl₂(101)", "note": "For this halide the functionals may err downhill. rev-vdW-DF2's enthalpy of 1/4 [CuCl]4(g) → Cu(s) + 1/2 Cl2(g) at 25 °C is 0.72 eV, 28% under ωB97M-V's 1.00 (which uses the metal's measured sublimation), and optB88-vdW's is near it. So their growth, above all by the precursor alone, may be false or begin too cold. Any metal from the precursor by itself grows at this compound face's rates, though it would soon cover the face, so such growth may be false. In rev-vdW-DF2 CuCl's dose is over 10,000 times its vapour pressure at 50 °C, so it would probably just condense there. The model doesn't let it, so any growth there may be false. At 225 °C in r²SCAN+rVV10 the cycles don't settle, but swing, and their mean is given. Such swings need the model's uniform layer, and may not be real. Near or below the simulated amounts of Cu*, C* and Cl*, DFT's layers rebuild the face or react, so their saturation is unsure, and a real face may go on reacting.", "rev-vdW-DF2": 0.0, "r²SCAN+rVV10": 0.0, "optB88-vdW": 0.0, "RPBE": 0.0}]}]}